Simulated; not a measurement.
{"material": "amorphous Ti₀.₆Sc₀.₄O₁.₈ on monolayer WS₂", "family": "amorphous insulators on monolayer channels", "design": {"channel": "WS2", "host": "Ti", "guest": "Sc", "share": 0.4, "nitrogen": 0}, "what": "one periodic stack of amorphous Ti₀.₆Sc₀.₄O₁.₈ and monolayer WS₂, with two interfaces", "formula": "Sc16Ti24W12H8O76S24", "method": "A stack is periodic, with one perfect trigonal prismatic sheet of 12 formula units between the two faces of a film of the insulator. The film was melted and quenched alone by the learned potential PET-MAD, with every mass set to 25 u, and four hydrogens on each face, which extra anions balance (two H₂O in an oxide). Restraints kept it within 21 Å, the anions apart, and each hydrogen on an anion near its face. That potential, with D3's dispersion, laid the sheet on the film and set the stack's height. Then r²SCAN+rVV10 relaxed its atoms for up to about eight steps at Γ, and r²SCAN at one other k-point lined up the sheet and the film's middle by the potentials at their atoms. The insulator's edges are medians over 6 cells of the glass alone, which PET-MAD quenched and r²SCAN relaxed. They are from PBE0 with 1/ε∞ of exact exchange, in one snapshot of PET-MAD's zero-point and 300 K vibrations. The sheet is cut from the 2H crystal, as r²SCAN+rVV10 relaxes that. Its edges are the free sheet's in HSE06, each moved as spin–orbit coupling moves r²SCAN's. The code is our DFT code, but for the crystal, the spin–orbit shifts and the glass's ε∞, which are VASP's.", "check_against_measurements": {"summary": "This method failed its check, against 20 barriers for holes by photoemission on MoS₂ and WS₂ of one or more layers. A change of insulator was 1.31 eV off (root mean square), where 0.5 was allowed and predicting no change gives 1.28. The values were 1.0 eV off, and the worst, one each of TiO₂ and ZnO, 2.5 eV. Three changes of channel on silica were 0.95 eV off, against 0.57. Six conduction edges by internal photoemission were from 0.4 eV too low to 1.4 eV too high. These figures are from before hydrogen was tethered to the anions in the melt. The channel's gap, which the barrier for electrons subtracts, is unchecked, as are the density, the permittivity and the bonds.", "properties": {}}, "caveats": ["The barriers rest on the dipoles of the film's faces, which the potential and the assumed amount of hydrogen set, and the standard errors leave that out. The potential feels no long-range field, and nothing keeps a film unpolarised. So a stack's barriers are for the film's middle, between faces whose own can differ by 2 eV. An insulator that is grown on a sheet may meet it quite differently, and its screening of the sheet's gap isn't included.", "A stack has a gap if r²SCAN gives it over 0.3 eV at its one k-point. The others are averaged in, and the mean is unsound if they are the majority.", "By our own rule, a cell is partly crystallised if its cations' strongest Bragg peak is over half a perfect crystal's. Glassy ones have 0.15 to 0.4 of it, and some lie between.", "The hybrid's gaps of these glasses can miss those of real films by about 2 eV either way. Silica's is 9.9 eV against a measured 8.9 (Afanas'ev and Stesmans, 2000).", "The quick quench leaves defects in some films, such as molecules of water, or silicon with under four anions."], "this_stack": {"electron_barrier_ev": 0.902, "hole_barrier_ev": 1.956, "r2scan_gap_at_one_k_point_ev": 2.419}, "mean_of_all_stacks": {"electron_barrier_ev": 0.622, "hole_barrier_ev": 2.236, "percent_with_a_gap": 100.0}, "partly_crystallised": false, "strongest_bragg_peak_of_the_cations": 0.382, "closest_pair_across_without_hydrogen": {"atoms": "S–O", "angstrom": 2.78}, "hydrogens_on_no_anion": 0, "oxygens_with_two_or_more_hydrogens": 1, "quench_ps": 14.4, "structure_from_learned_potential": {"lattice_angstrom": [[10.97, 0.0, 0.0], [-5.485, 9.5, 0.0], [0.0, 0.0, 23.422]], "sites_fractional": [["W", 0.1674, 0.673, 0.0659], ["S", 0.8342, 0.3387, 0.9993], ["S", 0.833, 0.3394, 0.1323], ["W", 0.3334, 0.0058, 0.0658], ["S", 0.0005, 0.6722, 0.9985], ["S", 0.0006, 0.6718, 0.1312], ["W", 0.1661, 0.1709, 0.0663], ["S", 0.8336, 0.8388, 0.9989], ["S", 0.8337, 0.8378, 0.1321], ["W", 0.3333, 0.5056, 0.0665], ["S", 0.9984, 0.1704, 0.0005], ["S", 0.9996, 0.1715, 0.1329], ["W", 0.5002, 0.8388, 0.066], ["S", 0.1669, 0.5066, 0.0007], ["S", 0.1666, 0.5058, 0.133], ["W", 0.5008, 0.3389, 0.066], ["S", 0.167, 0.0063, 0.9989], ["S", 0.166, 0.0044, 0.1326], ["W", 0.6669, 0.6718, 0.0656], ["S", 0.3329, 0.3384, 0.0005], ["S", 0.3337, 0.3384, 0.1328], ["W", 0.8321, 0.0041, 0.0663], ["S", 0.4993, 0.6709, 0.9994], ["S", 0.501, 0.6722, 0.1328], ["W", 0.6663, 0.1715, 0.0659], ["S", 0.3339, 0.8392, 0.9994], ["S", 0.3337, 0.8398, 0.1325], ["W", 0.8336, 0.5058, 0.0654], ["S", 0.5003, 0.1728, 0.9991], ["S", 0.5004, 0.1725, 0.1325], ["W", 0.0007, 0.8388, 0.0654], ["S", 0.6661, 0.5049, 0.9988], ["S", 0.668, 0.5063, 0.1322], ["W", 0.0, 0.3386, 0.0664], ["S", 0.6665, 0.005, 0.9993], ["S", 0.6662, 0.0057, 0.1328], ["O", 0.4183, 0.5056, 0.389], ["O", 0.0188, 0.2683, 0.6353], ["O", 0.2644, 0.9121, 0.6596], ["O", 0.8498, 0.48, 0.3281], ["O", 0.9253, 0.7249, 0.239], ["Sc", 0.8649, 0.1226, 0.6927], ["Sc", 0.9613, 0.2328, 0.8545], ["O", 0.2056, 0.0469, 0.8513], ["Ti", 0.6209, 0.9799, 0.5526], ["Sc", 0.7552, 0.9132, 0.7986], ["Ti", 0.7713, 0.313, 0.53], ["O", 0.9399, 0.8091, 0.5512], ["Ti", 0.7472, 0.3686, 0.3863], ["O", 0.0151, 0.0395, 0.6105], ["Ti", 0.8488, 0.9154, 0.5806], ["O", 0.9941, 0.77, 0.6583], ["Ti", 0.3571, 0.6231, 0.5419], ["Ti", 0.05, 0.4914, 0.7549], ["O", 0.9581, 0.606, 0.7532], ["O", 0.6837, 0.5197, 0.8245], ["O", 0.5356, 0.2484, 0.6607], ["O", 0.4415, 0.0245, 0.4569], ["O", 0.4672, 0.8547, 0.6957], ["O", 0.4422, 0.6935, 0.6105], ["Ti", 0.9557, 0.0783, 0.4567], ["O", 0.6809, 0.3248, 0.763], ["Ti", 0.5254, 0.3405, 0.8162], ["O", 0.9711, 0.9137, 0.4448], ["O", 0.913, 0.3426, 0.7088], ["Ti", 0.8904, 0.7252, 0.4796], ["O", 0.0298, 0.6816, 0.4508], ["Ti", 0.0539, 0.5194, 0.4705], ["O", 0.6067, 0.1827, 0.3769], ["Ti", 0.3177, 0.9942, 0.8207], ["O", 0.5659, 0.8943, 0.8057], ["O", 0.4116, 0.3215, 0.7533], ["O", 0.5477, 0.8436, 0.3905], ["O", 0.1009, 0.2221, 0.5035], ["Sc", 0.165, 0.25, 0.5873], ["O", 0.157, 0.8944, 0.7646], ["O", 0.4181, 0.5229, 0.4982], ["O", 0.9794, 0.4458, 0.5425], ["Ti", 0.8426, 0.6406, 0.3055], ["O", 0.3212, 0.3722, 0.6593], ["O", 0.4084, 0.2495, 0.3406], ["Sc", 0.6094, 0.788, 0.6678], ["O", 0.598, 0.2941, 0.524], ["O", 0.8396, 0.0965, 0.4112], ["O", 0.6696, 0.1206, 0.7001], ["O", 0.6734, 0.5463, 0.7002], ["O", 0.8421, 0.4754, 0.6436], ["Sc", 0.633, 0.0315, 0.4196], ["O", 0.9322, 0.7821, 0.3534], ["O", 0.9214, 0.0136, 0.8616], ["O", 0.7017, 0.1278, 0.5017], ["O", 0.3469, 0.6047, 0.8406], ["O", 0.3757, 0.4496, 0.2744], ["O", 0.6511, 0.5686, 0.3013], ["O", 0.218, 0.4726, 0.5814], ["O", 0.5698, 0.4736, 0.594], ["Ti", 0.2269, 0.2882, 0.7336], ["Ti", 0.5065, 0.4404, 0.3456], ["Ti", 0.724, 0.3138, 0.6879], ["O", 0.4669, 0.6416, 0.7295], ["O", 0.8144, 0.9715, 0.5139], ["O", 0.7245, 0.746, 0.6139], ["O", 0.1417, 0.3458, 0.9089], ["Sc", 0.1352, 0.942, 0.6019], ["Ti", 0.7951, 0.6136, 0.7659], ["O", 0.2284, 0.6884, 0.7538], ["Sc", 0.0563, 0.9939, 0.7937], ["O", 0.0173, 0.4244, 0.8232], ["O", 0.7053, 0.6746, 0.4621], ["Ti", 0.2755, 0.4029, 0.8596], ["O", 0.4953, 0.0172, 0.5891], ["O", 0.5254, 0.8161, 0.5095], ["Sc", 0.4076, 0.1174, 0.5367], ["O", 0.1153, 0.5823, 0.66], ["Sc", 0.5423, 0.7005, 0.4372], ["O", 0.2403, 0.6696, 0.4979], ["Sc", 0.2888, 0.5531, 0.6638], ["Sc", 0.8093, 0.6224, 0.6099], ["Sc", 0.5887, 0.4694, 0.5042], ["O", 0.2242, 0.9237, 0.5305], ["Ti", 0.9834, 0.4141, 0.6225], ["Ti", 0.4126, 0.7421, 0.7718], ["Sc", 0.2436, 0.3371, 0.4406], ["O", 0.1603, 0.2577, 0.8117], ["O", 0.8532, 0.3848, 0.448], ["O", 0.7716, 0.9152, 0.7161], ["Ti", 0.4629, 0.0095, 0.6771], ["O", 0.4961, 0.1681, 0.8436], ["O", 0.629, 0.433, 0.406], ["O", 0.7826, 0.2574, 0.6014], ["O", 0.8617, 0.7958, 0.7892], ["O", 0.723, 0.9764, 0.6155], ["O", 0.379, 0.2405, 0.4609], ["O", 0.284, 0.1539, 0.5869], ["O", 0.4328, 0.035, 0.7531], ["O", 0.7561, 0.1821, 0.8728], ["O", 0.4236, 0.3756, 0.87], ["O", 0.1837, 0.4305, 0.734], ["O", 0.7983, 0.55, 0.5253], ["O", 0.8438, 0.1235, 0.7831], ["Sc", 0.6413, 0.1284, 0.7935], ["Ti", 0.4135, 0.1474, 0.4043], ["Ti", 0.5087, 0.4001, 0.663], ["O", 0.2396, 0.9745, 0.3913], ["O", 0.0912, 0.0119, 0.2926], ["Sc", 0.2453, 0.8442, 0.4627], ["O", 0.1329, 0.4411, 0.432], ["O", 0.1122, 0.1505, 0.3969], ["O", 0.3138, 0.8486, 0.8614], ["O", 0.0864, 0.1145, 0.7209], ["Ti", 0.076, 0.9722, 0.37], ["Ti", 0.1227, 0.7677, 0.7052], ["H", 0.352, 0.5199, 0.2855], ["H", 0.9911, 0.8255, 0.2416], ["H", 0.4313, 0.485, 0.24], ["H", 0.1544, 0.1078, 0.2813], ["H", 0.9297, 0.9708, 0.8963], ["H", 0.2995, 0.6437, 0.8628], ["H", 0.7196, 0.2123, 0.9036], ["H", 0.3134, 0.8492, 0.9028]]}, "structure_after_r2scan": {"lattice_angstrom": [[10.97, 0.0, 0.0], [-5.485, 9.5, 0.0], [0.0, 0.0, 23.422]], "sites_fractional": [["W", 0.1541, 0.664, 0.0717], ["S", 0.821, 0.3301, 0.0046], ["S", 0.8206, 0.3304, 0.1384], ["W", 0.3209, 0.9975, 0.0715], ["S", 0.9878, 0.6638, 0.0042], ["S", 0.9875, 0.6626, 0.1379], ["W", 0.1534, 0.163, 0.0718], ["S", 0.8206, 0.8302, 0.0046], ["S", 0.8205, 0.8294, 0.1388], ["W", 0.3201, 0.4965, 0.0718], ["S", 0.9853, 0.1616, 0.0054], ["S", 0.987, 0.1633, 0.139], ["W", 0.4874, 0.8302, 0.0718], ["S", 0.1541, 0.4985, 0.0054], ["S", 0.1538, 0.4971, 0.139], ["W", 0.4878, 0.3303, 0.0717], ["S", 0.1536, 0.9969, 0.0045], ["S", 0.1537, 0.9963, 0.1387], ["W", 0.6541, 0.6631, 0.0716], ["S", 0.3206, 0.3298, 0.0053], ["S", 0.3207, 0.3296, 0.1387], ["W", 0.8198, 0.996, 0.0722], ["S", 0.4869, 0.6631, 0.0047], ["S", 0.4875, 0.6631, 0.1387], ["W", 0.6537, 0.1631, 0.0716], ["S", 0.3212, 0.8307, 0.0046], ["S", 0.3207, 0.8309, 0.1386], ["W", 0.8209, 0.497, 0.0712], ["S", 0.4875, 0.164, 0.0043], ["S", 0.4875, 0.1636, 0.1386], ["W", 0.9872, 0.8298, 0.0716], ["S", 0.6538, 0.4967, 0.0043], ["S", 0.6547, 0.4969, 0.1387], ["W", 0.9876, 0.3302, 0.0717], ["S", 0.6538, 0.9961, 0.0047], ["S", 0.6534, 0.9968, 0.139], ["O", 0.4268, 0.515, 0.3915], ["O", 0.0142, 0.2576, 0.6304], ["O", 0.2694, 0.9064, 0.6542], ["O", 0.8551, 0.4881, 0.3243], ["O", 0.9428, 0.7497, 0.2476], ["Sc", 0.8665, 0.1215, 0.6906], ["Sc", 0.9669, 0.2359, 0.8516], ["O", 0.2067, 0.0508, 0.8394], ["Ti", 0.6371, 0.9885, 0.5517], ["Sc", 0.7606, 0.917, 0.7988], ["Ti", 0.7773, 0.3166, 0.5257], ["O", 0.9431, 0.8106, 0.5451], ["Ti", 0.7528, 0.3764, 0.3826], ["O", 0.0234, 0.0378, 0.6087], ["Ti", 0.857, 0.9171, 0.5787], ["O", 0.9989, 0.7694, 0.6513], ["Ti", 0.3576, 0.6199, 0.5456], ["Ti", 0.0466, 0.4869, 0.7516], ["O", 0.9598, 0.6044, 0.7483], ["O", 0.6829, 0.5126, 0.8244], ["O", 0.5393, 0.2534, 0.6564], ["O", 0.45, 0.0361, 0.4539], ["O", 0.471, 0.8477, 0.6937], ["O", 0.4532, 0.6784, 0.6129], ["Ti", 0.9605, 0.091, 0.4574], ["O", 0.6877, 0.3288, 0.7582], ["Ti", 0.5229, 0.3376, 0.8178], ["O", 0.977, 0.9285, 0.4477], ["O", 0.9143, 0.3414, 0.703], ["Ti", 0.8915, 0.7269, 0.4718], ["O", 0.044, 0.689, 0.4485], ["Ti", 0.0608, 0.5256, 0.467], ["O", 0.6106, 0.1919, 0.3724], ["Ti", 0.3202, 0.9941, 0.8134], ["O", 0.5733, 0.9017, 0.8047], ["O", 0.4152, 0.3224, 0.7545], ["O", 0.5379, 0.8482, 0.3944], ["O", 0.1084, 0.2354, 0.5035], ["Sc", 0.1729, 0.2536, 0.5878], ["O", 0.1624, 0.8833, 0.7589], ["O", 0.4138, 0.5202, 0.5001], ["O", 0.9834, 0.4498, 0.5385], ["Ti", 0.8472, 0.6507, 0.3092], ["O", 0.3276, 0.3759, 0.6587], ["O", 0.4152, 0.2629, 0.3395], ["Sc", 0.6196, 0.7821, 0.6696], ["O", 0.6051, 0.3002, 0.5217], ["O", 0.8446, 0.1025, 0.4091], ["O", 0.672, 0.1196, 0.6963], ["O", 0.6721, 0.551, 0.6985], ["O", 0.8412, 0.4727, 0.6371], ["Sc", 0.6385, 0.0435, 0.4159], ["O", 0.9276, 0.7751, 0.3659], ["O", 0.9361, 0.0192, 0.8546], ["O", 0.7039, 0.1327, 0.4971], ["O", 0.3409, 0.6011, 0.8436], ["O", 0.3751, 0.4627, 0.2776], ["O", 0.6575, 0.5843, 0.3012], ["O", 0.21, 0.4777, 0.5863], ["O", 0.5794, 0.4801, 0.5894], ["Ti", 0.2338, 0.292, 0.7339], ["Ti", 0.5134, 0.4538, 0.345], ["Ti", 0.7255, 0.3134, 0.6828], ["O", 0.4715, 0.6434, 0.7354], ["O", 0.8196, 0.9856, 0.5146], ["O", 0.7383, 0.7499, 0.6141], ["O", 0.1346, 0.3361, 0.9112], ["Sc", 0.1418, 0.941, 0.5964], ["Ti", 0.7913, 0.602, 0.7639], ["O", 0.2342, 0.6776, 0.7469], ["Sc", 0.0512, 0.971, 0.7832], ["O", 0.0181, 0.4265, 0.8208], ["O", 0.7047, 0.6835, 0.461], ["Ti", 0.2784, 0.4029, 0.8655], ["O", 0.5065, 0.0223, 0.5878], ["O", 0.5301, 0.818, 0.515], ["Sc", 0.4178, 0.1202, 0.5352], ["O", 0.1136, 0.5875, 0.6568], ["Sc", 0.538, 0.7071, 0.4406], ["O", 0.2502, 0.6699, 0.496], ["Sc", 0.2948, 0.5719, 0.6698], ["Sc", 0.8172, 0.6237, 0.6023], ["Sc", 0.5897, 0.471, 0.4995], ["O", 0.237, 0.9256, 0.527], ["Ti", 0.9913, 0.411, 0.618], ["Ti", 0.4151, 0.7446, 0.7757], ["Sc", 0.2498, 0.3465, 0.4399], ["O", 0.1711, 0.2832, 0.8107], ["O", 0.8596, 0.3892, 0.4434], ["O", 0.7817, 0.9165, 0.7168], ["Ti", 0.4675, 0.0019, 0.6731], ["O", 0.498, 0.1623, 0.8402], ["O", 0.6396, 0.4451, 0.4042], ["O", 0.7892, 0.254, 0.5959], ["O", 0.8558, 0.783, 0.7871], ["O", 0.7287, 0.9729, 0.6164], ["O", 0.3883, 0.2524, 0.4593], ["O", 0.2894, 0.1546, 0.5832], ["O", 0.4369, 0.0364, 0.7478], ["O", 0.7604, 0.1826, 0.8705], ["O", 0.4244, 0.3692, 0.8735], ["O", 0.174, 0.4221, 0.7265], ["O", 0.8036, 0.555, 0.5168], ["O", 0.8451, 0.1272, 0.7804], ["Sc", 0.6472, 0.1327, 0.7904], ["Ti", 0.4176, 0.157, 0.4022], ["Ti", 0.514, 0.4058, 0.6584], ["O", 0.243, 0.9827, 0.3909], ["O", 0.0732, 0.0041, 0.2958], ["Sc", 0.2608, 0.847, 0.4593], ["O", 0.1393, 0.4482, 0.4268], ["O", 0.1182, 0.1575, 0.3975], ["O", 0.3134, 0.8388, 0.8507], ["O", 0.0935, 0.1174, 0.721], ["Ti", 0.0762, 0.9767, 0.3746], ["Ti", 0.1237, 0.7573, 0.6966], ["H", 0.3314, 0.5142, 0.292], ["H", 0.9999, 0.8516, 0.2557], ["H", 0.4254, 0.5118, 0.2435], ["H", 0.132, 0.0979, 0.281], ["H", 0.9623, 0.9877, 0.8885], ["H", 0.2761, 0.6272, 0.8605], ["H", 0.722, 0.2085, 0.9021], ["H", 0.3339, 0.8445, 0.8911]]}, "definitions": "The barrier for holes is the channel's valence edge less the insulator's, and that for electrons is the insulator's conduction edge less the channel's. By our own rule, the glass's valence edge passes over one filled level for every 20 anions, which in oxides usually puts it 0.2 to 0.7 eV under the highest, and with nitrogen can put it further. Its conduction edge passes over up to as many empty levels that are spread over fewer than ten atoms.", "run_times": ["r²SCAN and HSE06 on the channel in our DFT code, 2 runs (3 to 12 atoms): 22 to 28 s each on 16 vCPUs (AMD EPYC, Intel Xeon).", "melt, quench and vibrations of the glass with PET-MAD, 6 runs (112 atoms): 1,436 to 2,249 s each on 4 vCPUs (AMD EPYC, Intel Xeon).", "r²SCAN relaxation of the glass in our DFT code, 6 runs (112 atoms): 162 to 376 s each on 16 vCPUs (AMD EPYC, Intel Xeon).", "levels of the glass in our DFT code, once with HSE06 and twice with dielectric-dependent PBE0, 6 runs (112 atoms): 349 to 673 s each on 16 vCPUs (AMD EPYC, Intel Xeon).", "melt and quench of the film with PET-MAD, 16 runs (124 atoms): 1,989 to 2,573 s each on 4 vCPUs (AMD EPYC).", "relaxation of the sheet on the film with PET-MAD and D3, 16 runs (160 atoms): 402 to 742 s each on 4 vCPUs (AMD EPYC).", "r²SCAN+rVV10 relaxation of the stack in our DFT code, 16 runs (160 atoms): 51 to 169 s each on 16 vCPUs (AMD EPYC, Intel Xeon)."]}